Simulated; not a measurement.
{"formula": "Cu3Sn", "space_group": "Pm-3m", "property": "surface energy and work function", "of": {"face": "(1 1 0)", "termination": "half a plane of CuSn, with 2 Cu at 1.35 Å beneath it as cut"}, "method": {"name": "r²SCAN on a slab", "program": "dft", "known_error": "In our r²SCAN tests, work functions were 0.2 eV too low on average and up to 0.7 (37 faces of 16 crystals), and five elements' mean surface energies within 21% of measurement; compounds' are untested."}, "notes": ["The surface stress is rough: in our test on one face of a metal, it went from 0.8 to 1.9 N/m with the mesh and the thickness.", "The cut leaves half of one plane on each side, and a face that ends in a whole plane can have very different values.", "The cut breaks 28.9 Cu–Cu (2.71 Å) and 28.9 Cu–Sn (2.71 Å) bonds per nm², for the two new faces together.", "The slab is bare and stoichiometric. A learned potential (PET-OMat) chose its cut and starting positions, from which r²SCAN relaxed it. A reconstruction may have been missed, and no other thickness was tried.", "The values leave out spin–orbit coupling.", "The remaining notes are on the crystal's structure and ground state.", "r²SCAN puts grey tin, the reference for Sn, about 0.1 eV per atom too far below white tin, the metal (against the real difference in Mehl et al., arXiv:2010.07168). So a metal's formation energy can be about 0.1 eV too high for each Sn atom, as our fit to measured intermetallics also finds, with a wide scatter. That changes its energy above the hull only where elemental Sn is a competing phase."], "caution": "The crystal's structure or ground state is in some doubt; see the notes after the results.", "structure": {"cell": {"a": 3.829}, "sites": [["Cu", "3c", 0, 0.5, 0.5], ["Sn", "1a", 0, 0, 0]], "relaxed_in": "r²SCAN", "starting_structure": "a calculated one from the Alexandria database", "slab": {"atoms": 48, "thickness_A": 16.2, "surface_cell": {"a": 5.41, "b": 7.66, "gamma": 90.0}}}, "values": {"surface_energy_J_per_m2": 1.01, "work_function_eV": 4.61, "tensile_surface_stress_averaged_over_directions_N_per_m": 1.8, "outer_atoms_move_out_from_slab_middle_A": {"Cu": -0.23, "Sn": 0.04}}, "ground_state": {"method": "r²SCAN", "program": "dft", "energy_above_hull_meV_per_atom": 74, "magnetic_order": "none"}, "notes_on_the_results": {"notes": ["Another cut of this face gives 0.94 J/m².", "The remaining notes are on the crystal's structure and ground state.", "Another structure of this formula, one from the Materials Project in space group P6_3/mmc, lies 47 meV per atom below the crystal."]}, "run_times": {"this_property": ["The learned potential PET-OMat, first guess at the structure, which DFT may not use (4 atoms): 9 s on 4 vCPUs (AMD EPYC).", "The learned potential PET-OMat, screening and relaxations of candidate slabs, 3 runs (at most 112 atoms): from 47 s (1 face) to 4.3 min (8 faces) on 16 vCPUs (AMD EPYC), summing to 6.2 min.", "r²SCAN relaxation in a fixed cell, 5 runs (cell with vacuum, 4 steps): from 11 s (16 atoms, 100 k-points) to 51 s (48 atoms, 35 k-points) on 16 vCPUs, summing to 2.8 min.", "r²SCAN single point, 4 runs (cell with vacuum): from 33 s (28 atoms, 100 k-points) to 2.1 min (32 atoms, 120 k-points) on 16 vCPUs, summing to 5.3 min.", "r²SCAN single point, 5 runs: from 7 s (4 atoms, 3,000 k-points) to 1.7 min (16 atoms, 225 k-points, cell with vacuum) on 4 vCPUs, summing to 3.9 min.", "Together these used 4.1 vCPU-hours.", "These runs were for 5 cuts of its faces together."]}}